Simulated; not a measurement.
{"formula": "Tl3Mn2CrS6", "space_group": "C2/m", "property": "magnetic ground state among collinear orders", "method": {"name": "r²SCAN", "program": "dft", "known_error": "On metals of V to Ni other than oxides and halides in our tests, it told rightly whether a magnet has a net moment or is an antiferromagnet in 82 of 96, made strong magnets' net moments 14% too large on average, and gave moments to 13 of 22 that have no magnetic order. Its competing phases and elements may have used any of our builds. Put on one zero, their energies agreed within 0.13 meV per atom in nine of ten, but about one magnetic run in fifty ended in another state."}, "notes": ["The moments are spins alone, and a site's is that within a sphere whose radius is about 0.4 of its atom's shortest bond.", "A label such as S1 counts that element's sites, in the structure's order.", "The values with spin–orbit coupling rest on a further run, with no atom moved and the spins started along c. All the others leave it out.", "The polarisation is averaged over about 0.1 eV.", "Moments that are too large can reverse the polarisation's sign, as they do in iron.", "In our tests r²SCAN made most magnetic metals' net moments too large, a few by over half. A weak moment can be several times too large, and even a large one may not be real.", "Without a U, r²SCAN can turn an insulating sulfide or selenide with moments into a metal, as r²SCAN did GaV₄S₈ in our tests, though most such metals had no gap in HSE06 either."], "caution": "Some of these results are doubtful; see the notes after them.", "structure": {"cell": {"a": 6.271, "b": 10.926, "c": 7.624, "beta": 105.82}, "sites": [["Tl", "2a", 0, 0, 0], ["Tl", "4g", 0, 0.3327, 0], ["Mn", "4h", 0, 0.1663, 0.5], ["Cr", "2d", 0, 0.5, 0.5], ["S", "4i", 0.2315, 0, 0.6794], ["S", "8j", 0.2244, 0.3356, 0.6757]], "relaxed_in": "r²SCAN", "starting_structure": "a calculated one from the Alexandria database"}, "values": {"magnetic_order": "ferromagnetic", "kind_of_order_is_decided_in_this_method": true, "net_moment_μB_per_formula_unit": 11.0, "magnetisation_T": 0.51, "site_moments_μB": {"Mn": 3.85, "Cr": 2.83, "S1": -0.08, "S2": -0.1}, "spin_polarisation_at_fermi_level_percent": 98, "with_spin_orbit": {"sizes_of_spin_moments_μB": {"Mn": 3.84, "Cr": 2.83}, "net_spin_moment_μB_per_formula_unit": 10.99}, "without_it_on_the_same_k_points": {"sizes_of_spin_moments_μB": {"Mn": 3.85, "Cr": 2.83}, "net_spin_moment_μB_per_formula_unit": 11.01}, "list_of_orders": [{"order": "parallel spins", "energy_meV_per_magnetic_atom": 0}, {"order": "spins opposed in none of the Cr–Mn pairs at 3.62 Å, none of the Mn–Mn pairs at 3.63 Å and half at 7.62 Å", "energy_meV_per_magnetic_atom": 26}, {"order": "spins opposed in half of the Cr–Mn pairs at 3.62 Å, 2/3 of the Mn–Mn pairs at 3.63 Å and all at 7.62 Å", "energy_meV_per_magnetic_atom": 49}, {"order": "Cr opposed to Mn (spins opposed in all of the Cr–Mn pairs at 3.62 Å, none of the Mn–Mn pairs at 3.63 Å and none at 7.62 Å)", "energy_meV_per_magnetic_atom": 55}]}, "ground_state": {"method": "r²SCAN", "program": "dft", "energy_above_hull_meV_per_atom": 22}, "notes_on_the_results": {"notes": ["By their coarse meshes of k-points, the list's energies can be several meV off.", "This is the lowest state found from 15 collinear starts. The list's distances and energies, per Mn or Cr atom, are from rougher runs with fewer k-points, on the structure relaxed from parallel spins. With the two compared states relaxed and with the full k-points, the best other state of short period (spins opposed in half of the Cr–Mn pairs at 3.62 Å, 2/3 of Mn–Mn at 3.63 Å and all at 7.62 Å) lies 34 meV per Mn or Cr atom higher. An order that turns over less often, as with two layers up and two down, or unevenly, as with one spin in four, lies closer to parallel spins, at +24 meV per Mn or Cr atom with the full k-points, but isn't counted as the best other state. The list leaves out further states, from +57 up.", "The best other state, which lay at +49 meV per Mn or Cr atom in the rougher runs, has relaxed into a structure that differs from the ground state's by a strain of up to 3.1% and shifts of up to 0.17 Å. A start with parallel spins that is relaxed from there reaches no clearly lower form.", "The minority spin has a gap of 0.61 eV, with the Fermi level within 0.05 eV of its lower edge."]}}